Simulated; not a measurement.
{"formula": "Ca2Co3O8", "space_group": "P6_3mc", "property": "band gap and magnetic moments under pressure", "method": {"name": "r²SCAN+U (U = 2.3 eV on Co), from cells of slightly less and more volume with the shape and atoms relaxed, at 0 K", "program": "dft", "known_error": "In our tests of r²SCAN on nine mostly stiff crystals without moments, the gap's dE/d ln V was on average 1.0 eV from the measured one and its dE/dP 7 meV per GPa, though a soft crystal's error per GPa can be many times that, and those tests say nothing of a magnet's slopes."}, "notes": ["The remaining notes are on the crystal's structure and ground state.", "In our tests on oxides, the gap in r²SCAN with a U missed measured ones by 0.5 eV on average, and was about as often too wide as too narrow.", "r²SCAN+U can choose the wrong magnetic order, or give one to a crystal that really has none."], "caution": "Some of these results are doubtful; see the notes after them.", "structure": {"cell": {"a": 5.766, "c": 10.441}, "sites": [["Ca", "2b", "1/3", "2/3", 0], ["Ca", "2b", "1/3", "2/3", 0.4146], ["Co", "6c", 0.1644, 0.8356, 0.6922], ["O", "2a", 0, 0, 0.0962], ["O", "2b", "1/3", "2/3", 0.7872], ["O", "6c", 0.1516, 0.8484, 0.2808], ["O", "6c", 0.4786, 0.5214, 0.5956]], "relaxed_in": "r²SCAN+U (U = 2.3 eV on Co)", "starting_structure": "a calculated one from the Alexandria database"}, "values": {"gap_slope_with_pressure_meV_per_GPa": -6.6, "gap_slope_with_log_volume_eV": 0.92, "least_direct_gap_slope_with_log_volume_eV": 0.87, "log_moment_slope_with_log_volume": 1.01, "hydrostatic_bulk_modulus_GPa": 138}, "ground_state": {"method": "r²SCAN+U", "program": "dft", "energy_above_hull_meV_per_atom": 134, "band_gap_eV": 1.27, "magnetic_order": "ferromagnetic", "kind_of_order_is_decided_in_this_method": false}, "notes_on_the_results": {"notes": ["With 2% less and more volume (steps of 0.02 in ln V), and the shape and atoms relaxed, in the same magnetic order, the pressure changes by +2.89 and −2.63 GPa, which is a bulk modulus of 138 GPa. Each 1% of volume changes a by 0.31% and c by 0.37%.", "The r²SCAN+U gap changes by −17 meV when squeezed and by +19 meV when stretched, so dE/d ln V is 0.92 eV and dE/dP is −6.6 meV per GPa.", "The least direct gap changes by −16 meV when squeezed and by +18 meV when stretched, so its dE/d ln V is 0.87 eV and its dE/dP is −6.3 meV per GPa.", "The integral of the spin density's size, which is 0.31 μB per atom, changes by −1.87% when squeezed and by +2.17% when stretched, so d ln m/d ln V is 1.01. The net moment doesn't change.", "A slope of under 1 eV in the volume is within the method's error, so even its sign is unsure.", "The remaining notes are on the crystal's structure and ground state.", "Another structure of this formula, one from the Materials Project in space group P-1, lies 94 meV per atom below the crystal.", "The magnetic order is undecided, since the lowest states are too close to rank with confidence."]}, "run_times": {"this_property": ["r²SCAN+U relaxation in a fixed cell, 5 runs (26 atoms, 196 k-points, spin-polarised): from 36 s (1 step) to 98 s (4 steps) on 16 vCPUs (Intel Xeon), summing to 5.8 min.", "r²SCAN+U single point with band energies, 3 runs (26 atoms, 196 k-points, bands at 39 k-points, spin-polarised): 44 to 67 s each on 16 vCPUs (Intel Xeon), summing to 2.6 min.", "Together these used 2.2 vCPU-hours."]}}